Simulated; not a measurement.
{"formula": "K(H2SO4)(HSO4)", "space_group": "P2_1/c", "property": "orbital make-up of the electronic states", "method": {"name": "r²SCAN, with Löwdin's projections of the states", "program": "our DFT code", "known_error": "In our tests on 61 crystals, our DFT code and VASP agreed within 0.05 eV on a centre and 1 point on a share nine times in ten, but another choice of orbitals often changes a share by 10 to 60% of itself, and typically moves a centre by 0.1 eV, or by 0.3 for an early metal's d and 0.7 for a metal's p."}, "notes": ["Our DFT code projects the states on free atoms' orbitals, made orthogonal by Löwdin's method, and our own script averages over energy, so counts and shares are approximate.", "A shell's centre is the mean energy of the middle 80% of its filled states, over all its element's atoms, and its marks are the means around their 10% and 90% points. Its count includes its share of the bonds, so a formally empty shell has one too.", "Energies are from the valence-band top, and states are counted down to −12 eV, or −17 for K 3p. A shell may have gaps between its marks, so its centre is a mean and needn't be a level. Weight in a distant band can pull a mark far out, and the centre too.", "The shares of the highest filled and the lowest empty state are means over any states that are degenerate with them. Those within 0.3 eV can differ, since a flatter band nearby can outweigh that state.", "The remaining notes are on the crystal's structure and ground state.", "The gap in r²SCAN is typically 20 to 30% too narrow, by our tests."], "caution": "Some of these results are doubtful; see the notes after them.", "values": {"filled_shells": {"K 3p": {"electrons_per_atom": 6.0, "centre_eV": -10.36, "lower_mark_eV": -10.5, "upper_mark_eV": -10.2}, "H 1s": {"electrons_per_atom": 0.4, "centre_eV": -8.38, "lower_mark_eV": -10.6, "upper_mark_eV": -3.9}, "S 3p": {"electrons_per_atom": 1.3, "centre_eV": -6.27, "lower_mark_eV": -9.1, "upper_mark_eV": -3.4}, "O 2p": {"electrons_per_atom": 4.9, "centre_eV": -2.96, "lower_mark_eV": -7.5, "upper_mark_eV": -0.5}}, "shares_within_0.3_eV_of_the_valence_band_top_percent": {"O 2p": 99, "the rest": 1}, "shares_within_0.3_eV_of_the_conduction_band_bottom_percent": {"H 1s": 15, "O 2p": 7, "the rest": 78}, "shares_of_the_highest_filled_state_percent": {"O 2p": 99, "the rest": 1}, "shares_of_the_lowest_empty_state_percent": {"H 1s": 14, "O 2p": 6, "the rest": 80}}, "structure": {"cell": {"a": 7.663, "b": 11.45, "c": 8.61, "beta": 112.01}, "sites": [["K", "4e", 0.1435, 0.2485, 0.0546], ["H", "4e", 0.2306, 0.5817, 0.4936], ["H", "4e", 0.2528, 0.62, 0.8496], ["H", "4e", 0.3537, 0.5703, 0.2026], ["S", "4e", 0.065, 0.4995, 0.2627], ["S", "4e", 0.4295, 0.7092, 0.0711], ["O", "4e", 0.0375, 0.6109, 0.755], ["O", "4e", 0.0506, 0.1032, 0.2741], ["O", "4e", 0.1923, 0.5006, 0.4552], ["O", "4e", 0.1914, 0.0074, 0.6698], ["O", "4e", 0.2608, 0.7237, 0.5466], ["O", "4e", 0.3992, 0.2281, 0.8961], ["O", "4e", 0.3932, 0.6318, 0.9154], ["O", "4e", 0.4674, 0.6245, 0.2186]], "relaxed_in": "r²SCAN", "starting_structure": "a calculated one from the Materials Project"}, "ground_state": {"method": "r²SCAN", "program": "our DFT code", "energy_above_hull_meV_per_atom": 0, "magnetic_order": "none"}, "notes_on_the_results": {"notes": ["What a shell has below the lowest energy that is counted, as in the 2s bands of N, O and F, is left out, so its count can be short. That limit may run through a band here, so the marks and centres of H 1s may depend on it.", "The highest energy at which K 3p holds most of the states is −10.25 eV, with no empty range between that and the next filled states.", "The rest of the states lies in shells that aren't named, such as most elements' outer s, or in no orbital, as between the atoms. At the conduction-band bottom it is so large that the named shells are a poor description. Most metals' empty p shells aren't projected on, so their neighbours' counts and shares take in part of that weight."]}, "run_times": {"this_property": ["Our DFT code, r²SCAN single point with density of states (56 atoms, 48 k-points, 280-point k-mesh for the density of states): 1.8 min on 16 vCPUs (AMD EPYC)."]}}